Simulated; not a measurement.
{"formula": "La3Co2Sn3", "space_group": "C2/m", "property": "plasma frequency and Fermi velocity", "method": {"name": "r²SCAN", "program": "The DFT code and BoltzTraP2 26.3.1", "known_error": "In our tests on 28 metals, its plasma frequencies missed the measured ones by 13% in the median and were mostly too high, most of all in the magnets Fe and FeSn, at 1.7 and 2.6 times the measured."}, "notes": ["BoltzTraP2 interpolated the bands from 1098 irreducible k-points. The sums over the Fermi surface are at 300 K, without spin–orbit coupling. The plasma frequency is Drude's, unscreened. All electrons are taken to have one mean free path λ, which isn't calculated. Correlations that make electrons heavier are left out.", "These are the figures of the magnetic order that is given, and can change much with that order.", "The remaining notes are on the crystal's structure and ground state.", "r²SCAN puts the magnetic metals Cr, Fe and Co too low in energy beside many of their compounds, so one that has been made can seem unstable, most of all where that element is among its competing phases."], "caution": "The crystal's structure or ground state is in some doubt; see the notes after the results.", "values": {"plasma_frequency_eV": 1.78, "rms_fermi_velocity_1e5_m_per_s": 2.56, "resistivity_times_mean_free_path_1e-16_ohm_m2": 43.1, "lowest_plasma_frequency_eV": 1.47, "highest_plasma_frequency_eV": 2.0, "resistivity_times_mean_free_path_along_best_axis_1e-16_ohm_m2": 35.5, "resistivity_times_mean_free_path_along_worst_axis_1e-16_ohm_m2": 58.7}, "structure": {"cell": {"a": 17.08, "b": 4.573, "c": 5.138, "beta": 98.53}, "sites": [["La", "2a", 0, 0, 0], ["La", "4i", 0.1685, 0, 0.578], ["Co", "4i", 0.2131, 0, 0.1], ["Sn", "2d", 0, 0.5, 0.5], ["Sn", "4i", 0.3548, 0, 0.9479]], "relaxed_in": "r²SCAN", "starting_structure": "a calculated one from the Alexandria database"}, "ground_state": {"method": "r²SCAN", "program": "dft", "energy_above_hull_meV_per_atom": 160, "magnetic_order": "antiferromagnetic", "kind_of_order_is_decided_in_this_method": false}, "notes_on_the_results": {"notes": ["The plasma frequency is 2.00 eV at 6° from the normal to the bc plane, 1.82 at 6° from c and 1.47 along b, with a root mean square of 1.78. On their own k-mesh, these sums have 0.46 states per eV and atom at the Fermi level.", "The resistivity times λ is 35.5 × 10⁻¹⁶ Ω m² at 4° from the normal to the bc plane, 41.0 at 4° from c and 58.7 along b, with a harmonic mean of 43.1.", "The remaining notes are on the crystal's structure and ground state.", "The magnetic order is undecided, since the lowest states are too close to rank with confidence. DFT often gives a metal weak moments that the real one lacks, so this one's may not be real."]}, "run_times": {"this_property": ["r²SCAN single point with band energies, 9 runs (16 atoms, 240 k-points, spin-polarised): from 65 s (bands at 60 k-points) to 2.2 min (bands at 320 k-points) on 16 vCPUs (AMD EPYC), summing to 15 min.", "BoltzTraP2, band interpolation and Boltzmann transport, 4 runs (16 atoms, 20 bands): from 4 s (60 irreducible k-points) to 11 s (1,098 irreducible k-points) on 4 vCPUs (AMD EPYC), summing to 26 s.", "Together these used 4.2 vCPU-hours."]}}